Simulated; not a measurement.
{"formula": "Zr3O", "space_group": "R-3c", "property": "orbital make-up of the electronic states", "method": {"name": "r²SCAN, with Löwdin's projections of the states", "program": "our DFT code", "known_error": "In our tests on 61 crystals, our DFT code and VASP agreed within 0.05 eV on a centre and 1 point on a share nine times in ten, but another choice of orbitals often changes a share by 10 to 60% of itself, and typically moves a centre by 0.1 eV, or by 0.3 for an early metal's d and 0.7 for a metal's p."}, "notes": ["Our DFT code projects the states on free atoms' orbitals, made orthogonal by Löwdin's method, and our own script averages over energy, so counts and shares are approximate.", "A shell's centre is the mean energy of the middle 80% of its filled states, over all its element's atoms, and its marks are the means around their 10% and 90% points. Its count includes its share of the bonds, so a formally empty shell has one too.", "What a shell has below the lowest energy that is counted, as in the 2s bands of N, O and F, is left out, so its count can be short.", "Energies are from the Fermi level, and states are counted down to −12 eV. A shell may have gaps between its marks, so its centre is a mean and needn't be a level. Weight in a distant band can pull a mark far out, and the centre too.", "Densities of states are of both spins, and are converged to about 5%, except beside narrow peaks and in dips. Those at the Fermi level are averaged over about 0.1 eV, so beside a steep edge they take in its tail.", "The rest of the states lies in shells that aren't named, such as most elements' outer s, or in no orbital, as between the atoms. Most metals' empty p shells aren't projected on, so their neighbours' counts and shares take in part of that weight."], "values": {"filled_shells": {"Zr 4d": {"electrons_per_atom": 2.9, "centre_eV": -1.66, "lower_mark_eV": -5.4, "upper_mark_eV": -0.5}, "O 2p": {"electrons_per_atom": 4.8, "centre_eV": -7.05, "lower_mark_eV": -7.6, "upper_mark_eV": -5.8}}, "states_at_the_fermi_level_per_eV_per_atom": 0.34, "mean_states_per_eV_per_atom_in_ranges_from_the_fermi_level": {"−1.5 to 0 eV": 0.82, "−0.3 to 0 eV": 0.36, "0 to 0.3 eV": 0.42, "0 to 1.5 eV": 0.69}, "shares_at_the_fermi_level_percent": {"Zr 4d": 90, "O 2p": 1, "the rest": 9}, "states_at_the_fermi_level_per_eV_per_atom_of_its_element": {"Zr 4d": 0.41, "O 2p": 0.02}}, "structure": {"cell": {"a": 5.656, "c": 15.581}, "sites": [["Zr", "18e", 0.3419, 0, 0.25], ["O", "6b", 0, 0, 0]], "relaxed_in": "r²SCAN", "starting_structure": "a measured one from the Crystallography Open Database"}, "ground_state": {"method": "r²SCAN", "program": "our DFT code", "energy_above_hull_meV_per_atom": 0, "magnetic_order": "none"}, "notes_on_the_results": {"notes": ["Within 1.5 eV of the Fermi level the density of states, per eV and atom and averaged over about 0.1 eV, is highest (1.16) at +0.55 eV. It stays above half of that from +0.28 to +1.23 eV. Within 1.5 eV of the Fermi level it is lowest (0.21) at +1.35 eV."]}, "run_times": {"this_property": ["Our DFT code, r²SCAN single point with density of states (8 atoms, 8×8×8 k-mesh, 14×14×14 k-mesh for the density of states): 8 s on 16 vCPUs (AMD EPYC)."]}}